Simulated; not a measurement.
{"formula": "Ni2RuRh5", "space_group": "I4/mmm", "property": "relaxed structure and formation energy", "method": {"name": "r²SCAN", "program": "dft", "known_error": "On magnetic metals in our tests, it missed measured formation enthalpies by 0.08 eV per atom and volumes by 2% on average. Its competing phases and elements may have used any of our builds. Put on one zero, their energies agreed within 0.13 meV per atom in nine of ten, but about one magnetic run in fifty ended in another state."}, "notes": ["A learned potential took the relaxation's first steps, and DFT finished it. No distortion of lower symmetry was looked for, except any that an order of spins or orbitals brings, so the crystal may be unstable against one.", "The hull is built from a list of measured and predicted phases of these elements, in the same method. Most of those were relaxed by a learned potential and then loosely by DFT, which in a few left the potential's cell as it was.", "In our tests the cohesive energies of 22 transition metals missed by 0.4 eV per atom on average, and a compound carries its elements' errors in proportion.", "The states at the Fermi level are averaged over about 0.1 eV.", "A label such as Rh1 counts that element's sites, in the structure's order.", "The formation energy is relative to ferromagnetic fcc Ni, hcp Ru and fcc Rh.", "Our list of phases has no other structure of this formula, so none was compared.", "The calculation leaves out spin–orbit coupling, which is strong on Ru, and can change or remove the moments, and with them the order and any gap.", "r²SCAN can give a metal moments that are too large, or that the real one lacks, and can choose the wrong order."], "structure": {"cell": {"a": 5.318, "c": 7.449}, "sites": [["Ni", "4c", 0, 0.5, 0], ["Ru", "2a", 0, 0, 0], ["Rh", "2b", 0, 0, 0.5], ["Rh", "8f", 0.25, 0.25, 0.25]], "relaxed_in": "r²SCAN", "before_relaxation": {"source": "a calculated one from the Alexandria database", "space_group": "I4/mmm", "cell": {"a": 5.364, "c": 7.523}, "sites": [["Ni", "4c", 0, 0.5, 0], ["Ru", "2a", 0, 0, 0], ["Rh", "2b", 0, 0, 0.5], ["Rh", "8f", 0.25, 0.25, 0.25]]}}, "values": {"formation_energy_eV_per_atom": 0.057, "energy_above_hull_meV_per_atom": 60, "cohesive_energy_eV_per_atom": 5.29, "band_gap_eV": 0.0, "states_at_fermi_level_per_eV_per_atom": 0.86, "unenhanced_sommerfeld_coefficient_mJ_per_K2_per_mol_of_atoms": 2.03, "density_g_per_cm3": 11.56, "volume_Å3_per_atom": 13.17, "magnetic_order": "ferromagnetic", "kind_of_order_is_decided_in_this_method": true, "net_moment_μB_per_formula_unit": 5.98, "dimensions_of_bonding": 3, "is_polar": false, "nearest_neighbours_Å": {"Ni–Rh": 2.65, "Rh–Rh": 2.65, "Ru–Rh": 2.65}, "neighbours": {"Ni": "10 Rh (8 at 2.65 and 2 at 2.66 Å) and 2 Ru at 2.66 Å [cuboctahedron]", "Ru": "8 Rh at 2.65 Å and 4 Ni at 2.66 Å [cuboctahedron]", "Rh1": "8 Rh at 2.65 Å and 4 Ni at 2.66 Å [cuboctahedron]", "Rh2": "4 Ni at 2.65 Å, 2 Ru at 2.65 Å and 6 Rh (2 at 2.65 and 4 at 2.66 Å) [cuboctahedron]"}, "shortest_distances_of_other_pairs_Å": {"Ni–Ni": 3.72}, "lowest_mixture_of_other_formulas": [{"formula": "RuRh8", "space_group": "I4/mmm", "share_of_atoms": 0.562, "formation_energy_eV_per_atom": -0.002, "structure_is_from": "Alexandria"}, {"formula": "Ni4Rh", "space_group": "I4/m", "share_of_atoms": 0.312, "formation_energy_eV_per_atom": -0.002, "structure_is_from": "Alexandria"}, {"formula": "RuRh", "space_group": "P-3m1", "share_of_atoms": 0.125, "formation_energy_eV_per_atom": -0.008, "structure_is_from": "Alexandria"}], "energy_above_that_mixture_meV_per_atom": 60}, "run_times": {"relaxation_and_ground_state": ["The learned potential PET-OMat, first guess at the structure, which DFT may not use (8 atoms): 9 s on 4 vCPUs (AMD EPYC).", "r²SCAN single point, 18 runs: from 11 s (8 atoms, 432 k-points, spin-polarised, light settings) to 4.0 min (16 atoms, 216 k-points, spin-polarised, light settings) on 4 vCPUs, summing to 19 min.", "r²SCAN single point, 6 runs (16 atoms, spin-polarised): from 11 s to 45 s (both of those: 216 k-points, light settings) on 16 vCPUs, summing to 3.1 min.", "r²SCAN relaxation, 2 runs (spin-polarised, 5 steps): 15 s (8 atoms, 7×7×7 k-mesh) and 49 s (16 atoms, 192 k-points) on 16 vCPUs.", "r²SCAN single point with band energies (8 atoms, 10×10×10 k-mesh, bands at 194 k-points, spin-polarised): 12 s on 16 vCPUs (AMD EPYC).", "Together these used 2.4 vCPU-hours."]}}